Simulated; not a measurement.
{"formula": "CsTiF4", "space_group": "P4/nmm", "property": "altermagnetism and spin splitting", "method": {"name": "r²SCAN+U (U = 1.4 eV on Ti)", "program": "dft", "known_error": "Its classing of a given order agreed with a second analysis for all 137 antiferromagnets in our tests, and r²SCAN overstated the largest splitting by 40% in the one metal that we set against photoemission (Yang et al., arXiv:2405.12575)."}, "notes": ["These values belong to the calculated collinear order, which may well not be the real one, and another order would have others.", "In the calculated order, spins are opposed in all of the Ti–Ti pairs at 4.00 Å and in none at 5.65 Å. The real crystal's pattern can be another.", "A mean splitting is over a k-mesh with points where symmetry allows no splitting, which in our tests made it typically 5% too low, and can hide most of a small one.", "The remaining notes are on the crystal's structure and ground state.", "In our tests on five chlorides and bromides, the gap in r²SCAN with a U was up to 1.5 eV too narrow. We have tested no fluoride, whose gap may be several eV too narrow.", "r²SCAN+U can choose the wrong magnetic order, or give one to a crystal that really has none.", "A U can give moments to a compound with one d electron that really has none, as it does the metal SrVO₃, and VO₂, whose ions really pair."], "structure": {"origin_choice": 2, "cell": {"a": 7.994, "c": 6.478}, "sites": [["Cs", "2a", 0.75, 0.25, 0], ["Cs", "2c", 0.25, 0.25, 0.0618], ["Ti", "4e", 0, 0, 0.5], ["F", "8i", 0.25, 0.5047, 0.4389], ["F", "8j", 0.0369, 0.0369, 0.7848]], "relaxed_in": "r²SCAN+U (U = 1.4 eV on Ti)", "starting_structure": "a measured one from the Crystallography Open Database"}, "values": {"is_altermagnet": true, "largest_spin_moment_within_a_sphere_μB": 0.7, "wave_type": "d", "mean_splitting_in_the_top_1_eV_of_filled_states_eV": 0.003, "mean_splitting_in_the_bottom_1_eV_of_empty_states_eV": 0.002, "largest_splitting_in_those_filled_states_eV": 0.01, "is_clearly_below_other_sorts_of_order": false, "best_other_order_less_best_altermagnet_meV_per_magnetic_atom": null}, "ground_state": {"method": "r²SCAN+U", "program": "dft", "energy_above_hull_meV_per_atom": 0, "magnetic_order": "antiferromagnetic"}, "notes_on_the_results": {"notes": ["It is an altermagnet, of d-wave type. No translation or inversion takes one spin's atoms to the other's, but a fourfold rotation does. So the two spins' bands are split, with a sign that changes across two surfaces through Γ. Of the orders that were searched, the best that isn't an altermagnet came out no higher than it. That compares the best order of each sort on the structure and k-points of the search's rougher runs, and so leaves out what each gains by relaxing. An order that alternates from cell to cell is no altermagnet. For each of the 5 distinct ways to double the cell, the one that is most like this order was also run, with no atom moved from this order's own relaxed structure. The lowest of those, which alternates across the (001) planes, lies within 0.5 meV per Ti of it, which is too close to rank.", "The splittings leave out spin–orbit coupling, and are between each band and the same band of the other spin at its k-point. The largest splitting found in the top 1 eV of the filled states is 0.010 eV, between −0.09 and −0.08 eV from the valence top, at a point near k = (0.38, 0.38, 0.38). Bands are paired in order of energy, which understates a splitting where they cross. Here k is in the reciprocal axes of the conventional cell."]}, "run_times": {"this_property": ["r²SCAN+U single point, 6 runs (spin-polarised): from 21 s (24 atoms, 64 k-points) to 49 s (48 atoms, 32 k-points) on 16 vCPUs (AMD EPYC), summing to 3.3 min."]}}